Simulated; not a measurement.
{"material": "amorphous Ge₇Se₆₂Te₃₁", "family": "infrared chalcogenide glasses", "design": {"base": "Se", "second": "Te", "second_percent": 31, "third": "Ge", "third_percent": 7, "fourth": null, "fourth_percent": 0}, "nominal_atomic_percent": {"Ge": 7.0, "Se": 62.0, "Te": 31.0}, "method": "One cell of this glass. A learned potential (a NEP) made a melt of about 100 atoms at 1400 K. The DFT code then cooled it on r²SCAN+rVV10's own forces, from 1200 to 300 K at 14 K/ps under 0.3 GPa, at Γ, with large-core PAW datasets, a cutoff of 300 eV, a smearing of 0.15 eV, steps of 10 fs and a loose convergence of the electrons. It then relaxed the atoms and the volume at 0 K, with its usual datasets. One cell's values scatter about the glass's. The load was chosen to bring six trial glasses near their measured densities when a learned potential cooled them. So fast a quench leaves more disorder than a real glass has, and the composition may really crystallise or unmix. The DFT code calculated the cells in r²SCAN+rVV10 at Γ, without spin. A cell counts as relaxed if no force is over 0.15 eV/Å. A learned potential proposes how the ions follow a strain or a field, and directions in which it slides are pinned. That can leave one cell's modulus a fifth too high. The moduli are Voigt's averages, an upper bound. Neighbours are counted within 0.4 Å of the sum of their covalent radii but not across four-membered rings, and their means are over the atoms. The mean bond length averages each kind of bond's median. The formation energy is from the elements' crystals, in the same build and at the same cutoff but on their own k-meshes, with no correction. The electrons' responses are plain r²SCAN's. ε∞ and the Born charges are by perturbation theory, on a shifted 2×2×2 mesh. The spectrum is the DFT code's, of independent electrons on a 2×2×2 mesh, with the empty bands raised by HSE06's shift. Tauc's line is fitted where α is 100,000 to 400,000 per cm. The index is at 1550 nm, from that spectrum alone. The index leaves out the defects' absorption, below the Tauc gap or under 0.25 eV in r²SCAN. From that cut up to the foot of the range of Tauc's fit, or to 0.2 eV above the cut if that is higher, ε₂ is capped by a curve of Tauc's form, (1 − cut/E)², which is scaled to meet the spectrum there, so that ε₂ falls to zero with no step. That shape is a choice. The cut, and the share of ε₂ that the cap keeps, are the whole glass's. A nearly gapless cell's index can be a fifth from the others'. In plain r²SCAN this cell's gap is 1.10 eV at Γ, but 0.92 eV on the spectrum's mesh, so a gap at Γ overstates its band gap.", "check_against_measurements": "None of these values has been checked against measurements.", "atoms_in_the_cell": {"Ge": 7, "Se": 62, "Te": 31}, "density_g_per_cm3": 4.719, "youngs_modulus_gpa": null, "mean_coordination": 2.18, "mean_bond_length_angstrom": 2.505, "formation_energy_ev_per_atom": 0.038, "static_dielectric_constant": 14.043, "refractive_index": 3.084, "tauc_gap_ev": null, "bulk_modulus_gpa": null, "shear_modulus_gpa": null, "electronic_dielectric_constant": 9.589, "hse06_gap_between_levels_at_gamma_ev": 1.517, "failures": [], "structure_relaxed_by_dft": {"cubic_cell_side_angstrom": 14.878, "positions_angstrom": {"Ge": [[13.856, 2.177, 1.01], [7.232, 1.837, 2.499], [13.347, 14.052, 0.306], [3.763, 1.598, 1.55], [11.352, 3.15, 9.718], [14.457, 2.684, 7.474], [3.519, 0.309, 9.08]], "Se": [[12.981, 8.508, 11.441], [1.595, 7.645, 9.778], [7.038, 7.436, 0.313], [10.454, 14.854, 5.047], [12.15, 7.432, 4.833], [2.12, 7.573, 2.484], [7.043, 5.76, 4.95], [7.353, 4.514, 12.952], [3.517, 6.866, 13.5], [7.165, 10.627, 6.249], [9.942, 11.226, 11.35], [4.149, 12.838, 9.467], [12.96, 4.302, 0.313], [9.808, 1.453, 9.118], [8.689, 10.476, 2.163], [2.193, 5.385, 9.419], [8.653, 5.952, 14.244], [9.055, 0.811, 14.406], [8.816, 12.132, 7.285], [4.824, 8.86, 4.913], [12.09, 13.107, 13.445], [2.594, 0.537, 6.89], [3.897, 7.897, 6.903], [1.754, 10.684, 7.648], [1.995, 2.803, 7.362], [11.829, 11.393, 5.613], [11.93, 0.78, 1.411], [9.802, 8.0, 9.281], [8.428, 6.808, 6.585], [3.484, 11.447, 0.789], [5.736, 3.086, 1.205], [10.949, 8.073, 1.064], [11.444, 13.325, 8.492], [14.044, 12.293, 5.469], [10.825, 3.317, 12.035], [10.546, 4.921, 8.348], [7.447, 1.869, 6.092], [0.346, 2.548, 2.873], [4.266, 11.149, 12.164], [13.831, 0.571, 6.708], [7.445, 13.861, 8.025], [0.066, 0.74, 14.315], [5.675, 1.304, 12.522], [2.911, 11.739, 3.902], [1.669, 0.648, 10.605], [9.223, 3.036, 3.025], [13.708, 2.73, 9.772], [6.427, 13.053, 10.027], [10.787, 14.641, 10.37], [10.702, 12.751, 4.057], [0.984, 13.302, 10.792], [0.704, 7.467, 6.015], [5.589, 5.603, 9.841], [5.818, 3.132, 7.179], [1.108, 6.965, 13.484], [0.29, 10.618, 12.705], [13.633, 4.551, 6.271], [4.104, 9.769, 14.104], [6.316, 0.693, 4.409], [7.732, 5.018, 10.651], [8.189, 14.739, 1.523], [13.833, 8.969, 5.383]], "Te": [[0.462, 9.045, 14.715], [14.043, 7.853, 9.162], [3.62, 0.553, 13.822], [12.826, 6.964, 2.427], [10.209, 12.236, 0.289], [6.645, 9.018, 11.894], [12.024, 11.192, 9.821], [13.138, 4.293, 12.693], [0.901, 5.91, 4.015], [11.244, 3.691, 6.192], [6.634, 11.74, 3.113], [12.021, 10.138, 14.798], [14.334, 12.18, 1.866], [8.992, 9.01, 5.481], [5.302, 8.081, 9.073], [5.539, 1.95, 9.442], [5.567, 13.006, 0.909], [4.552, 7.152, 3.061], [2.088, 12.506, 13.073], [10.809, 7.164, 11.43], [8.224, 10.014, 9.866], [8.359, 5.417, 2.835], [1.554, 3.983, 11.443], [1.543, 13.746, 3.015], [2.007, 3.571, 0.869], [3.441, 12.129, 6.368], [7.669, 14.581, 12.62], [3.646, 4.295, 13.279], [12.75, 0.968, 4.411], [14.68, 12.312, 7.961], [7.933, 9.763, 14.57]]}}, "notes_on_the_results": {"why_null": "Values of tauc_gap_ev that aren't known to be sound are left out. Values of youngs_modulus_gpa, bulk_modulus_gpa and shear_modulus_gpa that aren't known to be sound are left out."}, "run_times": ["melt and quench on a learned NEP in LAMMPS, and an anneal on PET-MAD-S 1.6, of which only 4 hot melts are used here, 6 runs (100 atoms): 1,064 to 1,256 s each on 4 vCPUs (AMD EPYC).", "r²SCAN+rVV10 dynamics in the DFT code, for one of a quench's four stages, 16 runs (100 atoms): 177 to 236 s each on one H100.", "r²SCAN+rVV10 relaxation, 4 runs (100 atoms): 186 to 434 s each on 8 vCPUs (Intel Xeon).", "r²SCAN optical spectrum and HSE06 levels in the DFT code, 4 runs (100 atoms): 143 to 198 s each on 16 vCPUs (AMD EPYC, Intel Xeon).", "r²SCAN+rVV10 elastic constants in the DFT code, with the ions' moves proposed by the learned potential PET-MAD-S 1.6, 4 runs (100 atoms): 246 to 490 s each on 16 vCPUs (AMD EPYC, Intel Xeon).", "r²SCAN response to a field in the DFT code, 4 runs (100 atoms): 22 to 32 s each on one H100.", "r²SCAN+rVV10 force constants in the DFT code, along moves proposed by the learned potential PET-MAD-S 1.6, 4 runs (100 atoms): 143 to 357 s each on 16 vCPUs (AMD EPYC, Intel Xeon)."]}